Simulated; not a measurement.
{"formula": "InAl7N8", "space_group": "Cm", "property": "a dopant's or impurity's charge states, levels and formation energy", "of": {"defect": "W on In's site"}, "series": ["Guests on In's site in InAl7N8 (Cm)", "W on In's site in different crystals"], "results": {"r²SCAN": {"method": {"name": "r²SCAN supercell at one k-point, searched from several starting structures in PBEsol, corrected for its size, and set against HSE06's band edges, with the energies of the states that are stable or nearly so from a larger supercell of 128 atoms", "program": "VASP 6.6.1 for the supercells and the alignment of the band edges, and our DFT code for the host's permittivities, gap in HSE06 and competing phases, with our own scripts for the search, the relaxations and the size correction", "known_error": "As it's run here, against 33 measured levels of 4d and 5d metals on a site (21 in Si or Ge), this method was 0.18 eV off on average, or 14% of the gap (35% at worst), and mostly too high, where guessing mid-gap is 26% off. Any that it didn't find in the gap (5) count as at its edge. That passed our mark. The tests of the method as it's run here weren't blind: the calculation, and our rules for which values count, were refined after results on those cases had been seen, though nothing was fitted to them. Formation energies were checked only for 8 interstitial 3d metals in Si, and were 0.43 eV (16%) from measured ones on average, and mostly too low.", "formation_energies": "They are VASP's, all lowered by 0.18 eV, which is our DFT code's difference from it on single points at a charge of +2, each with its own elements. That is because VASP's PAW files here are lighter. At a charge of −1 the shifted energy still lies about 0.14 eV below our DFT code's."}, "values": {"host_band_gap_in_HSE06_eV": 4.53, "stable_charges": [3, 2, 1, 0, -1], "transition_levels": [{"charges": "+3/+2", "above_valence_band_eV": 1.75, "below_conduction_band_eV": 2.78}, {"charges": "+2/+1", "above_valence_band_eV": 2.36, "below_conduction_band_eV": 2.17}, {"charges": "+1/0", "above_valence_band_eV": 3.85, "below_conduction_band_eV": 0.68}, {"charges": "0/-1", "above_valence_band_eV": 4.47, "below_conduction_band_eV": 0.06}], "formation_energy_with_fermi_level_at_valence_band_top_eV": {"+3": -4.21, "+2": -2.46, "+1": -0.1, "0": 3.74, "-1": 8.21, "-2": 13.27}, "formation_energy_with_fermi_level_in_mid_gap_eV": 2.07, "growth_for_these_energies": {"chemical_potentials_from_elements_at_0_K_eV": {"W": -1.09, "In": 0.0}, "in_equilibrium_with": ["the phases into which the crystal would decompose, in its place", "elemental In", "solid InN from the Materials Project", "solid W₂N₃ from the Materials Project"]}, "unpaired_electrons": {"+3": 0, "+2": 1, "+1": 2, "0": 3, "-1": 4}}, "bader_charges": {"method": "Bader's partition of r²SCAN's density in our DFT code, on VASP's structures and spins, in units of e. They are usually much smaller than formal charges.", "by_the_cell's_charge": {"+3": {"guest": 2.55, "atom_that_it_replaces": 1.54, "nearest_neighbours": [{"element": "N", "count": 4, "mean_charge": -1.96, "in_the_perfect_crystal": -2.27}]}, "+2": {"guest": 2.25, "atom_that_it_replaces": 1.54, "nearest_neighbours": [{"element": "N", "count": 4, "mean_charge": -2.07, "in_the_perfect_crystal": -2.27}]}, "+1": {"guest": 1.92, "atom_that_it_replaces": 1.54, "nearest_neighbours": [{"element": "N", "count": 4, "mean_charge": -2.17, "in_the_perfect_crystal": -2.27}]}, "0": {"guest": 1.48, "atom_that_it_replaces": 1.54, "nearest_neighbours": [{"element": "N", "count": 4, "mean_charge": -2.24, "in_the_perfect_crystal": -2.27}]}, "−1": {"guest": 1.09, "atom_that_it_replaces": 1.54, "nearest_neighbours": [{"element": "N", "count": 4, "mean_charge": -2.31, "in_the_perfect_crystal": -2.27}]}}}, "second_code": {"method": "Our DFT code repeated the stable states in r²SCAN as single points on VASP's structures and spins, with its own PAW files and its own energies of the elements. It then searched each for a lower electronic state, with the spin free and the atoms held. The structures, the band edges, any change in a larger supercell and any hydrogen-like estimate are taken from the first calculation, so those aren't checked.", "levels_above_valence_band": {"(+3/+2)": {"VASP_eV": 1.75, "dft_eV": 1.84, "difference_as_percent_of_the_gap": 2.0}, "(+2/+1)": {"VASP_eV": 2.36, "dft_eV": 2.44, "difference_as_percent_of_the_gap": 1.8}, "(+1/0)": {"VASP_eV": 3.85, "dft_eV": 3.88, "difference_as_percent_of_the_gap": 0.6}, "(0/−1)": {"VASP_eV": 4.47, "dft_eV": 4.5, "difference_as_percent_of_the_gap": 0.8}}, "formation_energy_from_the_elements_in_mid_gap": {"dft_eV": 0.97, "difference_as_percent": -15.9}, "search_by_charge": {"+3": "It found no state more than 0.05 eV lower.", "+2": "It found no state more than 0.05 eV lower.", "+1": "It found no state more than 0.05 eV lower.", "0": "It found no state more than 0.05 eV lower.", "−1": "It found no state more than 0.05 eV lower."}}, "g0w0": {"method": "Our DFT code ran G₀W₀ from r²SCAN, without spin–orbit coupling, on the host's own cell, with a k-mesh of 3×3×3, and on the defect's closed shells, with the supercell's 64 sites and one k-point. A closed shell's quasiparticle gives the level with the atoms held, and our own code corrects that for the cell's size, taking its charge as a point. VASP's energy of the relaxation that follows is added where an electron leaves, and subtracted where one arrives. A level that takes several electrons at once is the mean of its steps. These levels weren't converged in the cell's size or checked against measurements, and a d or f level can depend strongly on the functional from which G₀W₀ starts.", "host's_gap_eV": 5.17, "levels": {"(+3/+2)": {"r²SCAN's_level_as_percent_of_HSE06's_gap": 39, "G₀W₀'s_level_above_its_valence_band_eV": 1.87, "as_percent_of_its_gap": 36, "steps": [{"from_charge": 3, "to_charge": 2, "G₀W₀'s_level_with_the_atoms_held_eV": 2.48, "r²SCAN's_relaxation_energy_eV": 0.69, "change_in_a_larger_supercell_eV": 0.08}]}}}}, "HSE06": {"method": {"name": "HSE06 supercell at one k-point, with the atoms relaxed from where r²SCAN left them after a search in PBEsol, and corrected for its size, with r²SCAN's changes of energy in a larger supercell of 128 atoms", "program": "Our DFT code, after the semilocal runs in VASP 6.6.1, with our own scripts for the search, the relaxations and the size correction", "known_error": "As it's run here, against 33 measured levels of 4d and 5d metals on a site (21 in Si or Ge), this method was 0.12 eV off on average, or 10% of the gap (32% at worst), and mostly too high, where guessing mid-gap is 26% off. Any that it didn't find in the gap (6) count as at its edge. That passed our mark. The tests of the method as it's run here weren't blind: the calculation, and our rules for which values count, were refined after results on those cases had been seen, though nothing was fitted to them."}, "values": {"host_band_gap_eV": 4.54, "stable_charges": [3, 2, 1, 0, -1], "transition_levels": [{"charges": "+3/+2", "above_valence_band_eV": 1.66, "below_conduction_band_eV": 2.88}, {"charges": "+2/+1", "above_valence_band_eV": 2.31, "below_conduction_band_eV": 2.23}, {"charges": "+1/0", "above_valence_band_eV": 3.79, "below_conduction_band_eV": 0.75}, {"charges": "0/-1", "above_valence_band_eV": 4.42, "below_conduction_band_eV": 0.12}]}}, "DD-RSH-CAM": {"method": {"name": "DD-RSH-CAM supercell at one k-point, with the atoms relaxed from where r²SCAN left them after a search in PBEsol, and corrected for its size, with r²SCAN's changes of energy in a larger supercell of 128 atoms", "program": "Our DFT code, after the semilocal runs in VASP 6.6.1, with our own scripts for the search, the relaxations and the size correction", "known_error": "As it's run here, against 31 measured levels of 4d and 5d metals on a site (21 in Si or Ge), this method was 0.17 eV off on average, or 13% of the gap (32% at worst), and mostly too high, where guessing mid-gap is 25% off. Any that it didn't find in the gap (6) count as at its edge. That passed our mark. It gave no value for 2 more. The tests of the method as it's run here weren't blind: the calculation, and our rules for which values count, were refined after results on those cases had been seen, though nothing was fitted to them."}, "values": {"host_band_gap_eV": 5.22, "stable_charges": [3, 2, 1, 0, -1], "transition_levels": [{"charges": "+3/+2", "above_valence_band_eV": 2.1, "below_conduction_band_eV": 3.12}, {"charges": "+2/+1", "above_valence_band_eV": 2.68, "below_conduction_band_eV": 2.53}, {"charges": "+1/0", "above_valence_band_eV": 4.32, "below_conduction_band_eV": 0.9}, {"charges": "0/-1", "above_valence_band_eV": 4.94, "below_conduction_band_eV": 0.27}]}}}, "formation_energy_from_the_elements_in_mid_gap": {"about": "The guest comes from its element at 0 K, and any atom that it replaces returns to its own, so no compound limits their chemical potentials. The Fermi level is in the middle of HSE06's gap, and each method has its own lowest charge there. The elements have r²SCAN's structures and magnetic orders in each method, but for weak moments and moves worth under 0.05 eV, and any change that r²SCAN found in a larger supercell is added in each. Unless it's noted otherwise, the r²SCAN and rev-vdW-DF2 values are VASP's, shifted by our DFT code's difference from it on single points in r²SCAN. The HSE06 value comes from the same code and supercells as its levels, with no dispersion forces. The rev-vdW-DF2 value comes from single points in VASP on r²SCAN's structures and spins, at each charge within 0.5 eV of the lowest in r²SCAN. HSE06's and rev-vdW-DF2's formation energies haven't been checked against measurements. HSE06's value rests on elemental W, and a hybrid is poorly suited to a metal with partly filled d bands.", "r²SCAN": {"program": "VASP, shifted towards our DFT code", "charge": 2, "energy_eV": 0.97}, "HSE06": {"program": "our DFT code", "charge": 2, "energy_eV": 1.08, "by_charge_with_fermi_level_at_valence_band_top_eV": {"+3": -5.12, "+2": -3.46, "+1": -1.15, "0": 2.64, "−1": 7.06}}, "rev-vdW-DF2": {"program": "VASP, shifted towards our DFT code", "charge": 2, "energy_eV": 0.97}, "agreement": {"on_the_sign": "they agree", "spread_eV": 0.11, "spread_as_percent_of_the_mean_size": 11}}, "explaining_quantities": {"about": "These are for the first supercell, and the charges that came out stable, except those whose energy is only an estimate. Each functional relaxes from the last one's structure, and stops once it's predicted to gain under 8 meV more (16 in r²SCAN, after its first step), so distances may be a few hundredths of an Å off its own minimum, or still the last one's. One k-point can split bonds that should be equal, by as much as 6% for a soft centre in a narrow gap, and so a splitting of that size doesn't show a real distortion. A guest's move off its site may be false too. Orbitals are Kohn–Sham ones at the supercell's one k-point, which misses the band edges, and count from that functional's own valence-band top with no correction for the cell's charge, so they aren't transition levels. The nearest atoms needn't all be bonded.", "host_band_edges_on_r²SCAN's_structure_with_the_mean_potentials_aligned": {"r²SCAN": {"valence_band_top_eV": 0.0, "conduction_band_bottom_eV": 3.81}, "HSE06": {"valence_band_top_eV": -0.63, "conduction_band_bottom_eV": 3.9}}, "host_static_permittivity_in_r²SCAN_principal_values": [8.3, 8.3, 9.5], "r²SCAN": {"moments_and_shares": "within VASP's atomic spheres", "nearest_atoms_of_the_replaced_atom_Å": {"N": [2.08, 2.08, 2.09, 2.11]}, "by_charge": {"+3": {"nearest_atoms_Å": {"N": [1.87, 1.87, 1.88, 1.88]}, "guest_off_its_site_Å": 0.05, "largest_move_of_a_host_atom_Å": 0.27, "the_cell's_moment_μB": 0, "highest_filled_orbital": {"eV": -0.29, "percent_on_the_guest": 0}, "lowest_empty_orbital": {"eV": 2.29, "percent_on_the_guest": 74}}, "+2": {"nearest_atoms_Å": {"N": [1.91, 1.91, 1.94, 1.96]}, "guest_off_its_site_Å": 0.07, "largest_move_of_a_host_atom_Å": 0.22, "the_cell's_moment_μB": 1, "moment_on_the_guest_μB": 0.78, "highest_filled_orbital": {"eV": 1.96, "percent_on_the_guest": 74}, "lowest_empty_orbital": {"eV": 2.52, "percent_on_the_guest": 75}}, "+1": {"nearest_atoms_Å": {"N": [1.98, 1.98, 1.98, 2.07]}, "guest_off_its_site_Å": 0.14, "largest_move_of_a_host_atom_Å": 0.19, "the_cell's_moment_μB": 2, "moment_on_the_guest_μB": 1.57, "highest_filled_orbital": {"eV": 2.24, "percent_on_the_guest": 75}, "lowest_empty_orbital": {"eV": 3.94, "percent_on_the_guest": 64}}, "0": {"nearest_atoms_Å": {"N": [1.99, 1.99, 2.02, 2.18]}, "guest_off_its_site_Å": 0.23, "largest_move_of_a_host_atom_Å": 0.13, "the_cell's_moment_μB": 3, "moment_on_the_guest_μB": 1.95, "highest_filled_orbital": {"eV": 2.69, "percent_on_the_guest": 53}, "lowest_empty_orbital": {"eV": 3.97, "percent_on_the_guest": 67}}, "-1": {"nearest_atoms_Å": {"N": [2.02, 2.08, 2.15, 2.15]}, "guest_off_its_site_Å": 0.22, "largest_move_of_a_host_atom_Å": 0.13, "the_cell's_moment_μB": 4, "moment_on_the_guest_μB": 2.35, "highest_filled_orbital": {"eV": 3.08, "percent_on_the_guest": 60}, "lowest_empty_orbital": {"eV": 4.25, "percent_on_the_guest": 71}}}}, "HSE06": {"moments_and_shares": "Hirshfeld's and Voronoi's, in our DFT code", "nearest_atoms_of_the_replaced_atom_Å": {"N": [2.08, 2.08, 2.08, 2.11]}, "by_charge": {"+3": {"nearest_atoms_Å": {"N": [1.86, 1.86, 1.87, 1.87]}, "guest_off_its_site_Å": 0.04, "largest_move_of_a_host_atom_Å": 0.27, "the_cell's_moment_μB": 0, "highest_filled_orbital": {"eV": -0.3, "percent_on_the_guest": 0}, "lowest_empty_orbital": {"eV": 3.38, "percent_on_the_guest": 51}}, "+2": {"nearest_atoms_Å": {"N": [1.9, 1.9, 1.93, 1.94]}, "guest_off_its_site_Å": 0.06, "largest_move_of_a_host_atom_Å": 0.22, "the_cell's_moment_μB": 1, "moment_on_the_guest_μB": 0.69, "highest_filled_orbital": {"eV": 2.06, "percent_on_the_guest": 52}, "lowest_empty_orbital": {"eV": 3.71, "percent_on_the_guest": 53}}, "+1": {"nearest_atoms_Å": {"N": [1.96, 1.96, 1.96, 2.06]}, "guest_off_its_site_Å": 0.14, "largest_move_of_a_host_atom_Å": 0.19, "the_cell's_moment_μB": 2, "moment_on_the_guest_μB": 1.41, "highest_filled_orbital": {"eV": 2.33, "percent_on_the_guest": 55}, "lowest_empty_orbital": {"eV": 4.88, "percent_on_the_guest": 34}}, "0": {"nearest_atoms_Å": {"N": [1.98, 1.98, 2.01, 2.18]}, "guest_off_its_site_Å": 0.23, "largest_move_of_a_host_atom_Å": 0.14, "the_cell's_moment_μB": 3, "moment_on_the_guest_μB": 1.85, "highest_filled_orbital": {"eV": 2.99, "percent_on_the_guest": 34}, "lowest_empty_orbital": {"eV": 4.92, "percent_on_the_guest": 36}}, "-1": {"nearest_atoms_Å": {"N": [2.01, 2.07, 2.14, 2.14]}, "guest_off_its_site_Å": 0.22, "largest_move_of_a_host_atom_Å": 0.12, "the_cell's_moment_μB": 4, "moment_on_the_guest_μB": 2.31, "highest_filled_orbital": {"eV": 3.38, "percent_on_the_guest": 37}, "lowest_empty_orbital": {"eV": 5.25, "percent_on_the_guest": 41}}}}, "DD-RSH-CAM": {"moments_and_shares": "Hirshfeld's and Voronoi's, in our DFT code", "nearest_atoms_of_the_replaced_atom_Å": {"N": [2.08, 2.08, 2.08, 2.11]}, "by_charge": {"+3": {"nearest_atoms_Å": {"N": [1.85, 1.85, 1.86, 1.86]}, "guest_off_its_site_Å": 0.04, "largest_move_of_a_host_atom_Å": 0.27, "the_cell's_moment_μB": 0, "highest_filled_orbital": {"eV": -0.31, "percent_on_the_guest": 0}, "lowest_empty_orbital": {"eV": 4.33, "percent_on_the_guest": 50}}, "+2": {"nearest_atoms_Å": {"N": [1.9, 1.9, 1.93, 1.94]}, "guest_off_its_site_Å": 0.07, "largest_move_of_a_host_atom_Å": 0.22, "the_cell's_moment_μB": 1, "moment_on_the_guest_μB": 0.71, "highest_filled_orbital": {"eV": 1.88, "percent_on_the_guest": 52}, "lowest_empty_orbital": {"eV": 4.56, "percent_on_the_guest": 53}}, "+1": {"nearest_atoms_Å": {"N": [1.96, 1.96, 1.96, 2.06]}, "guest_off_its_site_Å": 0.12, "largest_move_of_a_host_atom_Å": 0.18, "the_cell's_moment_μB": 2, "moment_on_the_guest_μB": 1.45, "highest_filled_orbital": {"eV": 2.21, "percent_on_the_guest": 55}, "lowest_empty_orbital": {"eV": 5.77, "percent_on_the_guest": 31}}, "0": {"nearest_atoms_Å": {"N": [1.98, 1.98, 2.01, 2.18]}, "guest_off_its_site_Å": 0.22, "largest_move_of_a_host_atom_Å": 0.13, "the_cell's_moment_μB": 3, "moment_on_the_guest_μB": 1.9, "highest_filled_orbital": {"eV": 3.19, "percent_on_the_guest": 35}, "lowest_empty_orbital": {"eV": 5.84, "percent_on_the_guest": 34}}, "-1": {"nearest_atoms_Å": {"N": [2.01, 2.08, 2.14, 2.14]}, "guest_off_its_site_Å": 0.21, "largest_move_of_a_host_atom_Å": 0.12, "the_cell's_moment_μB": 4, "moment_on_the_guest_μB": 2.38, "highest_filled_orbital": {"eV": 3.48, "percent_on_the_guest": 38}, "lowest_empty_orbital": {"eV": 6.13, "percent_on_the_guest": 38}}}}}, "structure": {"host": {"relaxed_in": "r²SCAN", "relaxed_by": "our DFT code", "cell": {"a": 10.17, "b": 6.315, "c": 7.464, "beta": 132.77}, "sites": [["In", "2a", 0, 0, 0], ["Al", "2a", 0.0872, 0, 0.6678], ["Al", "2a", 0.5008, 0, 0.0076], ["Al", "2a", 0.5767, 0, 0.6676], ["Al", "4b", 0.2497, 0.2528, 0.5039], ["Al", "4b", 0.3373, 0.2498, 0.1753], ["N", "2a", 0.2086, 0, 0.0022], ["N", "2a", 0.277, 0, 0.6695], ["N", "2a", 0.6919, 0, 0.0059], ["N", "2a", 0.7506, 0, 0.6437], ["N", "4b", 0.0273, 0.2674, 0.1858], ["N", "4b", 0.439, 0.2528, 0.5054]], "starting_structure": "an ordered model of a disordered alloy, made by putting other elements into a structure from the Materials Project or the Crystallography Open Database and relaxing it with the learned potential PET-OMat"}, "defect_in_r²SCAN": {"supercell_vectors_Å": [[-5.07, 6.315, 5.478], [5.07, 6.315, -5.478], [-5.1, 6.315, -5.481]], "the_16_nearest_atoms_from_the_guest_by_charge_Å": {"+3": [["N", -0.57, 1.54, 0.9], ["N", -0.57, -1.54, 0.9], ["N", -0.62, 0.0, -1.77], ["N", 1.88, 0.0, -0.01], ["N", -3.14, 0.0, 0.01], ["Al", -2.59, -1.57, 0.93], ["Al", -2.59, 1.57, 0.93], ["Al", 0.04, -1.62, -2.75], ["Al", 2.56, -1.65, 0.98], ["Al", 0.04, 1.63, -2.75], ["Al", 2.56, 1.65, 0.98], ["Al", 0.04, -3.21, -0.03], ["Al", 0.05, -1.57, 2.8], ["Al", 0.05, 1.58, 2.8], ["Al", 0.04, 3.21, -0.03], ["Al", -2.66, 0.0, -1.83]], "+2": [["N", -0.54, 1.61, 0.89], ["N", -0.54, -1.61, 0.89], ["N", -0.65, 0.0, -1.83], ["N", 1.96, 0.0, 0.02], ["N", -3.1, 0.0, 0.01], ["Al", -2.53, -1.58, 0.93], ["Al", -2.53, 1.58, 0.93], ["Al", 0.05, -1.59, -2.74], ["Al", 0.05, 1.59, -2.74], ["Al", 0.06, 1.58, 2.76], ["Al", 0.06, -1.58, 2.76], ["Al", 2.58, -1.61, 0.96], ["Al", 2.58, 1.61, 0.96], ["Al", -2.61, 0.0, -1.84], ["Al", 2.6, 0.0, -1.87], ["Al", 0.06, -3.21, -0.03]], "+1": [["N", -0.49, 1.64, 0.98], ["N", -0.49, -1.64, 0.98], ["N", -0.56, 0.0, -1.9], ["N", 2.07, 0.0, 0.02], ["N", -2.98, 0.0, 0.03], ["Al", -2.42, -1.59, 0.97], ["Al", -2.42, 1.59, 0.97], ["Al", -2.5, 0.0, -1.84], ["Al", 0.13, -1.58, -2.73], ["Al", 0.13, 1.58, -2.73], ["Al", 0.13, -3.18, 0.02], ["Al", 0.13, 3.18, 0.02], ["Al", 0.15, 1.59, 2.78], ["Al", 0.15, -1.59, 2.78], ["Al", 2.64, 1.58, 0.96], ["Al", 2.64, -1.58, 0.96]], "0": [["N", -0.75, -1.42, 1.16], ["N", -0.81, 0.26, -1.8], ["N", 2.01, 0.22, 0.13], ["N", -0.67, 1.78, 1.06], ["Al", -0.05, -1.36, -2.52], ["Al", -0.05, -2.88, 0.1], ["Al", 2.47, -1.39, 1.05], ["Al", 2.51, 0.18, -1.73], ["Al", -0.08, 1.8, -2.61], ["Al", -2.64, -1.37, 1.08], ["Al", -2.71, 0.21, -1.71], ["Al", -0.07, -1.38, 2.91], ["Al", 2.47, 1.79, 1.08], ["N", -3.24, 0.19, 0.14], ["Al", -2.56, 1.75, 1.05], ["Al", -0.07, 3.32, 0.14]], "-1": [["N", -0.93, 0.0, -1.8], ["N", 2.06, 0.0, 0.26], ["N", -0.74, 1.59, 1.24], ["N", -0.74, -1.59, 1.24], ["Al", -0.08, -1.56, -2.42], ["Al", -0.08, 1.56, -2.42], ["Al", 2.44, 0.0, -1.6], ["Al", -0.08, 3.05, 0.22], ["Al", -0.08, -3.05, 0.22], ["Al", 2.46, 1.58, 1.17], ["Al", 2.46, -1.58, 1.17], ["Al", -2.77, 0.0, -1.62], ["Al", -2.61, -1.55, 1.17], ["Al", -2.61, 1.55, 1.17], ["N", -3.28, 0.0, 0.24], ["Al", -0.09, 1.57, 2.97]]}}}, "notes": {"on all the methods": ["Charges from +3 to −3 were calculated, in a supercell of 64 atoms whose images lie 9.8 Å apart. There, at one mean-value k-point, away from Γ, VASP relaxed 87 defect structures with PBEsol, and then, with r²SCAN, the best at each charge that the defect held. A relaxation stops, often at its first step in the second functional, once it is predicted to gain under 4 meV more in the first or 8 meV in the second (16 after its first step), and that gain is counted. One that runs out of steps may have up to 50 meV left. The size correction (after Kumagai and Oba) uses a static permittivity of 8.3 to 9.5 by axis. Of the structures in PBEsol, 36 began from random distortions, at charges of +3, +2, +1, 0 and −1. Where PBEsol left other forms near the best there, the lowest few were relaxed in r²SCAN too. Last, four in PBEsol began from the best structure of a nearby charge. That stage, with its finds carried to nearby charges, lowered the first supercell's own state by 0.19 eV at 0.", "Only the nearest neighbours are listed, so longer bonds may be left out.", "Every value leaves out spin–orbit coupling, which in r²SCAN hardly changes the host's gap. It is strong in the 5d shell of W, so any level or spin that involves that shell is less sure.", "The host was relaxed with its symmetry kept. On a coarser k-mesh that both codes took, VASP's gap with the supercell's PAW files differs from our DFT code's in HSE06 by −0.011 eV (−0.2%), and in DD-RSH-CAM by −0.041 eV (−0.8%). The conduction-band bottom is set by our DFT code's gap, so depths below it from VASP's cells would change by as much against VASP's own.", "DD-RSH-CAM's share of exact exchange comes from the electronic permittivity in r²SCAN, and wasn't made self-consistent. Fitted to the screening in the random-phase approximation on r²SCAN's bands, its inverse range is 1.43 Å⁻¹.", "The search can still miss a lower structure. In 91 settled defects of a random sample, twelve further random starting structures at each charge that they held lowered the least energy at some Fermi level by over 0.1 eV in 11, in r²SCAN's first supercell. The median of those falls was 0.4 eV (17% of the gap), and the largest 1.9 eV. Counting unstable charges too, 27 of 424 states fell by over 0.1 eV. This record's values include no such further random structures.", "At a charge of 0, the stage with random starts replaced the search's earlier state, for a gain of under 0.5 eV. That earlier state didn't go on to any larger supercell or hybrid, where it could be the lower. ", "To scale any error here, 0.1 eV is 2.2% of this crystal's gap in HSE06. The tests and other runs of ours that the methods' notes cite mostly used earlier builds of the programs."], "on r²SCAN": ["Aligned by the mean electrostatic potential, HSE06's valence-band top lies 0.63 eV below r²SCAN's, and its conduction-band bottom 0.09 eV above r²SCAN's, whose gap is 3.81 eV with the supercell's settings. Unless it is said below, a deep level stays put while those edges move, so its depth changes by that edge's shift.", "With r²SCAN, VASP also relaxed the states that are stable or nearly so in a larger supercell, of 128 atoms whose images lie 12.0 Å apart, and corrected them likewise. That changed their energies by −0.05 eV at +3, +0.03 eV at +2, +0.02 eV at +1, +0.03 eV at 0 and +0.06 eV at −1. The results include those changes, while the structures and the relaxation that follows a capture are the first cell's. Any other charge takes the change of the nearest one that was repeated.", "At a charge of +3, it has 4 N at 1.88 Å, where In had 4 N at 2.08 to 2.11 Å. At a charge of +2, with one unpaired electron and 87% of the atoms' spin on one W, it has 4 N at 1.91 to 1.96 Å, where In had 4 N at 2.08 to 2.11 Å. At a charge of +1, with two unpaired electrons and 88% of the atoms' spin on one W, it has 4 N at 1.98 to 2.07 Å, where In had 4 N at 2.08 to 2.11 Å. At a charge of 0, with three unpaired electrons and 82% of the atoms' spin on one W, it has 4 N at 1.99 to 2.18 Å, where In had 4 N at 2.08 to 2.11 Å. At a charge of −1, with four unpaired electrons and 79% of the atoms' spin on one W, it has 4 N at 2.02 to 2.15 Å, where In had 4 N at 2.08 to 2.11 Å.", "By these energies the crystal can't form from N₂ at 1000 K and 1 bar (−1.03 eV for N), so, of the growths that its competing phases allow, the one that needs the least of that gas is taken, whether or not it is the best. These energies put the crystal 45 meV per atom above its competing phases of other formulas, so it is taken as level with them, which narrows the chemical potentials' range or fixes them.", "Of that relaxation, 0.21 eV is the correction for the cell's size, mostly for the ions' polarisation beyond it. The motion and its forces are only those within the cell. By the forces that set off that motion, the phonons' mean energy is 88 meV, and so the Huang–Rhys factor is 8.5. That makes the band 0.60 eV wide at half its height in the cold, and 0.62 eV at 300 K. The two states' parabolas cross 0.87 eV up, which is the classical barrier to capture without light. Any error in HSE06's gap passes into these energies. Stiff modes rule the phonons' mean energy, so the Huang–Rhys factor is a lower bound. This isn't the light of a transition within W's own d or f shells, which wasn't calculated. In our tests of an earlier version of this method in GaN, emission peaks were 0.15 to 0.9 eV too low, or 4 to 26% of its gap.", "Where W has a partly filled d or f shell, its levels are less sure, since r²SCAN misplaces such a shell.", "With the Fermi level at the valence-band top, the formation energy is 18.52 eV at a charge of −3. By these runs that charge is never stable, and in a larger cell the defect may not keep it.", "With the Fermi level less than 1.40 eV above the valence-band top its energy is below zero, so it would form until it had pushed the Fermi level back.", "At a charge of −2, where it isn't stable, the last carriers may be the band's own, which only so small a cell holds near the defect. The size correction reaches 1.9 eV in the first supercell, so the energy at a charge of +3 is less sure. The level (0/−1) lies inside r²SCAN's own conduction band, and would leave the gap if it moved with that edge to HSE06's. The level (0/−1) lies so near the conduction-band bottom that the charge −1 may not be stable. HSE06 often makes so wide a gap too narrow, by a few tenths of an eV or, in the widest, by over 2 eV, so levels may lie further from one edge or both than is given, and one just inside the true gap may be missed. The edges' error also passes into the formation energies of charged states, and of those with a shallow or localised carrier.", "The chemical potentials rest on energies at 0 K in r²SCAN, by our DFT code, of the elements, the host and any competing phases, each relaxed within its symmetry and searched for lower magnetic states in small cells. Those phases were picked from lists of known and predicted crystals by earlier calculations and learned potentials' estimates, so one may have been missed. Unmeasured cells that seem to be only the host with a little of the guest weren't counted."], "on HSE06": ["Our DFT code then relaxed the perfect cell and nine of the defect's structures in HSE06, on the same lattice. The perfect cell's atoms moved by up to 0.01 Å, which gained 0.01 eV, and the defect's structures were given the same moves beforehand. The valence-band top and the gap of 4.54 eV are HSE06's by our DFT code for the crystal's own cell, whose atoms were relaxed likewise, but on a k-mesh and with its symmetry kept. That widened the gap by 0.01 eV.", "At each structure's end our DFT code searched for a lower electronic state, with the net spin free. The atoms were held in that search, so it can miss a state that is lower only once they have moved. For the states that count it found none more than 0.03 eV lower.", "With r²SCAN, VASP also relaxed the states that are stable or nearly so in a larger supercell, of 128 atoms whose images lie 12.0 Å apart, and corrected them likewise. That changed their energies by −0.05 eV at +3, +0.03 eV at +2, +0.02 eV at +1, +0.03 eV at 0 and +0.06 eV at −1. HSE06 wasn't run in that cell, and its energies at those charges are given the same changes. Any other charge takes the change of the nearest one that was repeated.", "At a charge of +3, it has 4 N at 1.86 Å, where In had 4 N at 2.07 to 2.10 Å. At a charge of +2, with one unpaired electron and 68% of the atoms' spin on one W, it has 4 N at 1.90 to 1.94 Å, where In had 4 N at 2.07 to 2.10 Å. At a charge of +1, with two unpaired electrons and 71% of the atoms' spin on one W, it has 4 N at 1.96 to 2.06 Å, where In had 4 N at 2.07 to 2.10 Å. At a charge of 0, with three unpaired electrons and 62% of the atoms' spin on one W, it has 4 N at 1.98 to 2.18 Å, where In had 4 N at 2.07 to 2.10 Å. At a charge of −1, with four unpaired electrons and 58% of the atoms' spin on one W, it has 4 N at 2.01 to 2.14 Å, where In had 4 N at 2.07 to 2.10 Å.", "The defect's own relaxation in HSE06 gained 0.01 eV at +3, 0.00 eV at +2, 0.00 eV at +1, 0.00 eV at 0, 0.01 eV at −1, 0.01 eV at −2 and 0.02 eV at −3.", "Of that relaxation, 0.22 eV is the correction for the cell's size, mostly for the ions' polarisation beyond it. The motion and its forces are only those within the cell. By the forces that set off that motion, the phonons' mean energy is 87 meV, and so the Huang–Rhys factor is 8.3. That makes the band 0.59 eV wide at half its height in the cold, and 0.61 eV at 300 K. The two states' parabolas cross 0.87 eV up, which is the classical barrier to capture without light. Any error in HSE06's gap passes into these energies. Stiff modes rule the phonons' mean energy, so the Huang–Rhys factor is a lower bound. This isn't the light of a transition within W's own d or f shells, which wasn't calculated. This hybrid's light, as it's calculated here, wasn't checked against measurement.", "Where W has a partly filled d or f shell, its levels are less sure, since its starting structures and spins come from semilocal functionals, and a hybrid too can misplace such a shell.", "HSE06 often makes so wide a gap too narrow, by a few tenths of an eV or, in the widest, by over 2 eV, so levels may lie further from one edge or both than is given, and one just inside the true gap may be missed."], "on DD-RSH-CAM": ["Our DFT code then relaxed the perfect cell and eleven of the defect's structures in DD-RSH-CAM, on the same lattice. The perfect cell's atoms moved by up to 0.01 Å, which gained 0.01 eV, and the defect's structures were given the same moves beforehand. The valence-band top and the gap of 5.22 eV are DD-RSH-CAM's by our DFT code for the crystal's own cell, whose atoms were relaxed likewise, but on a k-mesh and with its symmetry kept. That widened the gap by 0.01 eV. DD-RSH-CAM's share of exact exchange falls from 100% at short range to 22% at long range, which is the inverse of the crystal's electronic permittivity, and is half way between at 0.3 Å.", "At each structure's end our DFT code searched for a lower electronic state, with the net spin free. The atoms were held in that search, so it can miss a state that is lower only once they have moved. For the states that count it found none more than 0.03 eV lower.", "With r²SCAN, VASP also relaxed the states that are stable or nearly so in a larger supercell, of 128 atoms whose images lie 12.0 Å apart, and corrected them likewise. That changed their energies by −0.05 eV at +3, +0.03 eV at +2, +0.02 eV at +1, +0.03 eV at 0 and +0.06 eV at −1. DD-RSH-CAM wasn't run in that cell, and its energies at those charges are given the same changes. Any other charge takes the change of the nearest one that was repeated.", "That puts (+3/+2) 2.78 eV, (+2/+1) 2.17 eV, (+1/0) 0.68 eV and (0/−1) 0.06 eV below HSE06's conduction-band bottom.", "At a charge of +3, it has 4 N at 1.86 Å, where In had 4 N at 2.07 to 2.11 Å. At a charge of +2, with one unpaired electron and 71% of the atoms' spin on one W, it has 4 N at 1.90 to 1.94 Å, where In had 4 N at 2.07 to 2.11 Å. At a charge of +1, with two unpaired electrons and 72% of the atoms' spin on one W, it has 4 N at 1.96 to 2.06 Å, where In had 4 N at 2.07 to 2.11 Å. At a charge of 0, with three unpaired electrons and 63% of the atoms' spin on one W, it has 4 N at 1.98 to 2.18 Å, where In had 4 N at 2.07 to 2.11 Å. At a charge of −1, with four unpaired electrons and 59% of the atoms' spin on one W, it has 4 N at 2.01 to 2.14 Å, where In had 4 N at 2.07 to 2.11 Å.", "The defect's own relaxation in DD-RSH-CAM gained 0.03 eV at +3, 0.01 eV at +2, 0.01 eV at +1, 0.01 eV at 0, 0.01 eV at −1, 0.02 eV at −2 and 0.03 eV at −3.", "Of that relaxation, 0.22 eV is the correction for the cell's size, mostly for the ions' polarisation beyond it. The motion and its forces are only those within the cell. By the forces that set off that motion, the phonons' mean energy is 89 meV, and so the Huang–Rhys factor is 8.3. That makes the band 0.60 eV wide at half its height in the cold, and 0.62 eV at 300 K. The two states' parabolas cross 1.3 eV up, which is the classical barrier to capture without light. Any error in DD-RSH-CAM's gap passes into these energies. Stiff modes rule the phonons' mean energy, so the Huang–Rhys factor is a lower bound. This isn't the light of a transition within W's own d or f shells, which wasn't calculated. This hybrid's light, as it's calculated here, wasn't checked against measurement.", "Where W has a partly filled d or f shell, its levels are less sure, since its starting structures and spins come from semilocal functionals, and a hybrid too can misplace such a shell."]}, "run_times": ["HSE06 single point, with a search for lower states, in our DFT code, 2 runs (64 atoms): 89 to 790 s each on 8 vCPUs (AMD EPYC).", "HSE06 relaxation, with a search for lower states, in our DFT code, 10 runs (64 atoms): 68 to 876 s each on 8 vCPUs (AMD EPYC, Intel Xeon).", "HSE06 band edges of the host in our DFT code (16 atoms): 20 s on 16 vCPUs (AMD EPYC).", "HSE06 relaxation of the host's own cell in our DFT code (16 atoms): 82 s on 8 vCPUs (Intel Xeon).", "HSE06 band edges of the host in our DFT code (16 atoms): 69 s on 8 vCPUs (Intel Xeon).", "DD-RSH-CAM single point, with a search for lower states, in our DFT code, 2 runs (64 atoms): 201 to 1,416 s each on 8 vCPUs (AMD EPYC).", "DD-RSH-CAM relaxation, with a search for lower states, in our DFT code, 12 runs (64 atoms): 85 to 2,609 s each on 8 vCPUs (AMD EPYC, Intel Xeon).", "DD-RSH-CAM band edges of the host in our DFT code (16 atoms): 29 s on 16 vCPUs (AMD EPYC).", "DD-RSH-CAM relaxation of the host's own cell in our DFT code (16 atoms): 123 s on 8 vCPUs (Intel Xeon).", "DD-RSH-CAM band edges of the host in our DFT code (16 atoms): 55 s on 8 vCPUs (Intel Xeon).", "HSE06 single point of a reference in our DFT code, 2 runs (1 atoms): 24 s each on 8 vCPUs (AMD EPYC).", "r²SCAN single point, with a search for lower states, in our DFT code, 6 runs (64 atoms): 17 to 170 s each on 8 vCPUs (AMD EPYC, Intel Xeon).", "r²SCAN single point of a reference in our DFT code, 2 runs (1 atoms): 5 to 6 s each on 8 vCPUs (AMD EPYC).", "G₀W₀ of the host in our DFT code (16 atoms): 14 s on 16 vCPUs (AMD EPYC).", "G₀W₀ of a doped supercell in our DFT code (64 atoms): 48 s on 16 vCPUs (Intel Xeon)."]}